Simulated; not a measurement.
{"formula": "Ba3Pb5", "space_group": "Cmcm", "property": "relaxed structure and formation energy", "method": {"name": "r²SCAN", "program": "our DFT code", "known_error": "On alloys and other crystals with few anions or none in our tests, it missed measured formation enthalpies by 0.05 eV per atom and volumes by 1.5% on average. Its competing phases and elements may have used one too. Put on one zero, their energies agreed within 0.13 meV per atom in nine of ten, but about one magnetic run in fifty ended in another state."}, "notes": ["A learned potential took the relaxation's first steps, and DFT finished it. No distortion of lower symmetry was looked for, except any that an order of spins or orbitals brings, so the crystal may be unstable against one.", "The values with spin–orbit coupling rest on a further run, with no atom moved. All the others leave it out. In our tests on six compounds, our DFT code and VASP differed by 0.01 eV per atom on average in the coupling's effect on the formation energy.", "The hull is built from a list of measured and predicted phases of these elements, in the same method. Most of those were relaxed by a learned potential and then loosely by DFT, which in a few left the potential's cell as it was.", "Without spin–orbit coupling, which lowers free atoms of Tl, Pb, Bi and Po, the cohesive energy is too high.", "The states at the Fermi level are averaged over about 0.1 eV.", "A label such as Ba1 counts that element's sites, in the structure's order.", "The formation energy is relative to bcc Ba and fcc Pb.", "Our list of phases has no other structure of this formula, so none was compared."], "values": {"formation_energy_eV_per_atom": -0.679, "energy_above_hull_meV_per_atom": 5, "cohesive_energy_eV_per_atom": 3.2, "band_gap_eV": 0.0, "states_at_fermi_level_per_eV_per_atom": 0.52, "unenhanced_sommerfeld_coefficient_mJ_per_K2_per_mol_of_atoms": 1.22, "density_g_per_cm3": 8.05, "volume_Å3_per_atom": 37.35, "magnetic_order": "none", "formation_energy_with_spin_orbit_eV_per_atom": -0.715, "band_gap_with_spin_orbit_eV": 0.0, "states_at_fermi_level_with_spin_orbit_per_eV_per_atom": 0.5, "dimensions_of_bonding": 3, "is_polar": false, "nearest_neighbours_Å": {"Pb–Pb": 3.17, "Ba–Pb": 3.54}, "neighbours": {"Ba1": "9 Pb at 3.54 to 3.95 Å", "Ba2": "10 Pb at 3.64 to 3.90 Å", "Pb1": "4 Pb (2 at 3.17 and 2 at 3.29 Å) and 5 Ba (4 at 3.71 and 1 at 3.73 Å)", "Pb2": "4 Pb (2 at 3.17, 1 at 3.29 and 1 at 3.81 Å) and 6 Ba at 3.54 to 3.83 Å", "Pb3": "3 Pb at 3.17 Å and 6 Ba at 3.64 to 3.95 Å"}, "lowest_mixture_of_other_formulas": [{"formula": "BaPb2", "space_group": "P-3m1", "share_of_atoms": 0.75, "formation_energy_eV_per_atom": -0.648, "structure_is_by_analogy": true}, {"formula": "BaPb", "space_group": "Cmcm", "share_of_atoms": 0.25, "formation_energy_eV_per_atom": -0.792, "structure_is_from": "the Materials Project"}], "energy_above_that_mixture_meV_per_atom": 5}, "measured": ["Measured at an unlisted temperature: a = 11.154 Å, b = 9.053 Å and c = 11.380 Å (Angewandte Chemie (Edition international) 34, 2703, 1995; COD 1537172). The relaxed volume is 4.0% larger. In the measured cell, the relaxed fractional coordinates put every atom within 0.06 Å of its measured place.", "Measured: density 8.39 g/cm³ (Pu3Pd5 type, X-ray diffraction).", "Measured: volume 35.91 Å³/atom (diffraction)."], "structure": {"cell": {"a": 11.305, "b": 9.227, "c": 11.459}, "sites": [["Ba", "4c", 0, 0.1401, 0.25], ["Ba", "8e", 0.2945, 0, 0], ["Pb", "4c", 0, 0.5439, 0.25], ["Pb", "8f", 0, 0.1944, 0.5556], ["Pb", "8g", 0.1984, 0.7872, 0.25]], "relaxed_in": "r²SCAN", "before_relaxation": {"source": "a measured one from the Crystallography Open Database", "space_group": "Cmcm", "cell": {"a": 11.154, "b": 9.053, "c": 11.38}, "sites": [["Ba", "4c", 0, 0.1356, 0.25], ["Ba", "8e", 0.2932, 0, 0], ["Pb", "4c", 0, 0.538, 0.25], ["Pb", "8f", 0, 0.195, 0.554], ["Pb", "8g", 0.2009, 0.7847, 0.25]]}}, "notes_on_the_results": {"notes": ["No lower state came from starting with parallel or opposed spins."]}, "run_times": {"relaxation_and_ground_state": ["Our DFT code, r²SCAN single point, 3 runs (16 atoms): from 19 s (72 k-points, light settings) to 46 s (18 k-points, spin-polarised) on 4 vCPUs (AMD EPYC), summing to 85 s.", "Our DFT code, r²SCAN single point, 7 runs (spin-polarised, light settings): from 13 s to 29 s (both of those: 16 atoms, 75 k-points) on 16 vCPUs (AMD EPYC), summing to 2.3 min.", "Our DFT code, r²SCAN relaxation, 2 runs (16 atoms): 14 s (144 k-points, 4 steps) and 27 s (72 k-points, 6 steps) on 16 vCPUs (AMD EPYC).", "Our DFT code, r²SCAN single point with band energies (16 atoms, 96 k-points, bands at 91 k-points): 38 s on 16 vCPUs (AMD EPYC).", "Our DFT code, r²SCAN single point with density of states (16 atoms, 32 k-points, 256-point k-mesh for the density of states): 19 s on 16 vCPUs (AMD EPYC).", "Our DFT code, r²SCAN+SOC single point with density of states (16 atoms, 32 k-points, 256-point k-mesh for the density of states): 53 s on 16 vCPUs (AMD EPYC).", "Together these used 83 vCPU-minutes."]}}